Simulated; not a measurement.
{"formula": "Sr2FePdO6", "space_group": "R-3", "property": "electric field gradients and quadrupole couplings", "method": {"name": "r²SCAN+U (U = 2.5 eV on Fe)", "program": "dft", "known_error": "In our tests on 74 crystals, none a known magnet or with a U, 83 quadrupole couplings lay typically 10% from the measured ones, but small ones can be far off, and in four salts with nearly degenerate d orbitals Fe's Mössbauer splittings were mostly 1.6 to 3 times too large."}, "notes": ["The gradients are for atoms at rest. Vzz is the tensor's principal value of largest size. A coupling is the size of eQVzz/h, for the isotope's tabulated quadrupole moment Q (Stone, IAEA, INDC(NDS)-0833, 2021).", "The remaining notes are on the crystal's structure and ground state.", "r²SCAN+U can choose the wrong magnetic order, or give one to a crystal that really has none."], "caution": "Some of these results are doubtful; see the notes after them.", "structure": {"cell": {"a": 5.573, "c": 13.441}, "sites": [["Sr", "6c", 0, 0, 0.2501], ["Fe", "3a", 0, 0, 0], ["Pd", "3b", 0, 0, 0.5], ["O", "18f", 0.0013, 0.4569, 0.7493]], "relaxed_in": "r²SCAN+U (U = 2.5 eV on Fe)", "starting_structure": "a calculated one from the Alexandria database"}, "values": {"sites": {"Sr": {"Vzz_1e21_V_per_m2": 2.66, "asymmetry": 0.0, "isotope": "87Sr", "quadrupole_coupling_size_MHz": 19.6, "highest_NQR_line_MHz": 3.26}, "Fe": {"Vzz_1e21_V_per_m2": 0.41, "asymmetry": 0.0}, "Pd": {"Vzz_1e21_V_per_m2": null}, "O": {"Vzz_1e21_V_per_m2": 13.9, "asymmetry": 0.03, "isotope": "17O", "quadrupole_coupling_size_MHz": 8.6, "highest_NQR_line_MHz": 2.58}}}, "ground_state": {"method": "r²SCAN+U", "program": "dft", "energy_above_hull_meV_per_atom": 37, "magnetic_order": "ferrimagnetic"}, "notes_on_the_results": {"notes": ["In 10²¹ V/m², Vzz comes out as −0.35 (asymmetry 0.00) at Pd. That isn't given as a value, since it's what is left of large parts that cancel, on which our codes have disagreed.", "Among the atoms of O, Vzz lies along 6 different directions.", "By Löwdin's projections, O's p orbital along the axis of Vzz holds 1.45 electrons, and the two across it 1.75 each on average. These counts move charge from anions to cations, so they compare only between sites with like neighbours, and to about 0.03 electron. In our tests such counts followed large changes of a gradient, but not always those of about 10%.", "At Sr and Fe, a coarser mesh of k-points may change the gradient by up to a quarter, or by 0.04 × 10²¹ V/m² where it is small.", "The gradients are those of the magnetic state, whose order, uneven filling of the orbitals or slight distortion can give a site a gradient or an asymmetry that the structure's symmetry forbids. Where it makes a site's atoms differ, the largest is given. Vzz runs from +12.9 to +13.9 at O, from +1.52 to +2.66 at Sr and from +0.35 to +0.41 at Fe. An NQR line leaves out the hyperfine field of that order, which would split it.", "The remaining notes are on the crystal's structure and ground state.", "In its magnetic order, a distortion shifts atoms by up to 0.02 Å, which is averaged out in the structure that is given.", "The electrons with a U may settle in several states, and this is the lowest that a search found in this cell.", "The crystal comes out as a metal with its U, which suits insulators: a U favours moments, and an order of charges or orbitals that would open a gap can be missed."]}, "run_times": {"this_property": ["r²SCAN+U single point with electric field gradients, 2 runs (20 atoms, spin-polarised): 43 s (392 k-points) and 91 s (864 k-points) on 16 vCPUs (AMD EPYC).", "r²SCAN+U single point (20 atoms, 392 k-points, spin-polarised): 49 s on 16 vCPUs (AMD EPYC).", "Together these used 49 vCPU-minutes."]}}